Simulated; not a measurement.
{"series": "Selective deposition: each inhibitor on 4H-SiC(0001), with one H on each top Si atom", "what_changes": "the inhibitor", "about": "These values are gathered from the members' own records, and the series may have further members that aren't given here. A pair of members is compared in the methods that have both. The methods disagree on it if two put it in opposite orders, each by more than any stated margin, and it's otherwise too close to tell if one is within that margin. Signs are counted likewise. A percentage is null where the mean size is within the margin. Agreement between methods doesn't show that they're right.", "quantities": [{"quantity": "the whole molecule's adsorption energy, in eV", "methods_and_checks": ["Plane-wave PAW DFT on slabs in the DFT code. Learned potentials proposed the structures, r²SCAN+rVV10 converged them, and any other method is a single point on those. Energies have no zero-point terms. The fastest of the searched reactions is taken for each member, by transition-state theory at 250 °C and 10 Pa, so its sort can change along the series. No rate can exceed the gas's collisions with a site. A star marks what is bound to the surface, and an amorphous face is one small patch, whose sites may not be typical. A product can fall back until its by-product leaves, or until a further step uses it up, which is assumed to take a second. An H atom that splits off an arriving molecule on a metal is assumed not to return. This method's transition states missed our check against measurements: r²SCAN+rVV10 put 18 of 19, mostly of small molecules on silicon and metals, lower against the gas than experiments do, and was off by 0.38 eV on average (76% of their mean size, or 3.7 decades in a rate at 250 °C), and rev-vdW-DF2 by 0.30 eV (59%). A second check judged r²SCAN+rVV10's mean errors by pass marks that we fixed beforehand. Its measurements are mostly of small molecules, and its desorptions mostly of weakly bound ones, near 200 K. The 55 free-energy barriers to desorption from metals were 22% off, mostly too high, which passes, but is no better than guessing one value for all (rev-vdW-DF2 was 30% off, mostly too low, and misses). Without Au and Ag r²SCAN+rVV10's error is 32%, which would miss. The 31 on bare oxides and graphite were 18% off, which passes (rev-vdW-DF2 was 29% off, and misses). The 20 prefactors of desorption were 1.5 decades off, mostly too high, which only just passes, but is no better than guessing one value for all. The 16 free-energy barriers to a first reaction on metals were 26% off, mostly too low, which misses (rev-vdW-DF2 was 26% off, mostly too low, and misses). The 14 free-energy barriers to a layer's decomposition on metals were 51% off, mostly too high, which misses, and is no better than guessing one value for all (rev-vdW-DF2 was 50% off, and misses). The worst was four times too high, in a perfect layer that left its fragments no free site, and 3 more layers gave no value. The 10 chances that a precursor reacts at a collision were 4.2 decades off, too high in 8, which misses, and is no better than guessing one value for all (rev-vdW-DF2 was 4.0 decades off, too high in 8, and misses). About half of those references are our estimates from the dose that saturates a face, whereas the calculation is for its best site. The 12 chances that H₂ or CH₄ reacts at a collision with a metal were 1.6 decades off, too high in 12, which passes (rev-vdW-DF2 was 1.0 decades off, too high in 10, and passes). The 43 full layers' densities were 27% off, which misses. On metals the outcome was right for 42 of 43 molecules that react on heating, and 18 of 27 that leave whole, which misses. Another 5 of its slowest cases hadn't ended. No rate was checked for a precursor of Mo, Ru or Hf, on a native oxide, or for any precursor on a layer. These are calculated steps on ideal slabs, and no forecast of whether or where a film grows, even where the methods agree. A rule that we built on such steps called 22 of 50 published cases of selective deposition rightly (44%), where always saying “no selectivity” gets 25."], "members": [{"member": "BuSH [butanethiol]", "r²SCAN+rVV10": -0.37, "rev-vdW-DF2": -0.37, "optB88-vdW": -0.51, "HSE06-D3(BJ)": -0.5, "ωB97M-V": -0.46}, {"member": "SiMe₃(NMe₂) [(dimethylamino)trimethylsilane]", "r²SCAN+rVV10": -0.41, "rev-vdW-DF2": -0.41, "optB88-vdW": -0.58, "HSE06-D3(BJ)": -0.56, "ωB97M-V": -0.52}, {"member": "aniline", "r²SCAN+rVV10": -0.46, "rev-vdW-DF2": -0.43, "optB88-vdW": -0.57, "HSE06-D3(BJ)": -0.58, "ωB97M-V": -0.57}], "agreement": {"margin": 0.03, "all methods": {"on_each_member's_sign": {"agree": 3, "disagree": 0}, "on_each_pair's_order": {"agree": 2, "disagree": 0, "too_close_to_tell": 1}}, "rev-vdW-DF2 against r²SCAN+rVV10": {"on_each_member's_sign": {"agree": 3, "disagree": 0}, "on_each_pair's_order": {"agree": 2, "disagree": 0, "too_close_to_tell": 1}, "mean_difference": 0.01, "mean_absolute_difference_as_percent_of_the_mean_size": 2.4, "mean_absolute_difference_in_changes_between_members_as_percent_of_their_mean_size": 33.3}, "optB88-vdW against r²SCAN+rVV10": {"on_each_member's_sign": {"agree": 3, "disagree": 0}, "on_each_pair's_order": {"agree": 2, "disagree": 0, "too_close_to_tell": 1}, "mean_difference": -0.14, "mean_absolute_difference_as_percent_of_the_mean_size": 33.9, "mean_absolute_difference_in_changes_between_members_as_percent_of_their_mean_size": 66.7}, "HSE06-D3(BJ) against r²SCAN+rVV10": {"on_each_member's_sign": {"agree": 3, "disagree": 0}, "on_each_pair's_order": {"agree": 2, "disagree": 0, "too_close_to_tell": 1}, "mean_difference": -0.133, "mean_absolute_difference_as_percent_of_the_mean_size": 32.3, "mean_absolute_difference_in_changes_between_members_as_percent_of_their_mean_size": 33.3}, "ωB97M-V against r²SCAN+rVV10": {"on_each_member's_sign": {"agree": 3, "disagree": 0}, "on_each_pair's_order": {"agree": 3, "disagree": 0}, "mean_difference": -0.103, "mean_absolute_difference_as_percent_of_the_mean_size": 25.0, "mean_absolute_difference_in_changes_between_members_as_percent_of_their_mean_size": 22.2}}}, {"quantity": "the energy of the fastest reaction's top, from the reactants, in eV", "methods_and_checks": ["Plane-wave PAW DFT on slabs in the DFT code. Learned potentials proposed the structures, r²SCAN+rVV10 converged them, and any other method is a single point on those. Energies have no zero-point terms. The fastest of the searched reactions is taken for each member, by transition-state theory at 250 °C and 10 Pa, so its sort can change along the series. No rate can exceed the gas's collisions with a site. A star marks what is bound to the surface, and an amorphous face is one small patch, whose sites may not be typical. A product can fall back until its by-product leaves, or until a further step uses it up, which is assumed to take a second. An H atom that splits off an arriving molecule on a metal is assumed not to return. This method's transition states missed our check against measurements: r²SCAN+rVV10 put 18 of 19, mostly of small molecules on silicon and metals, lower against the gas than experiments do, and was off by 0.38 eV on average (76% of their mean size, or 3.7 decades in a rate at 250 °C), and rev-vdW-DF2 by 0.30 eV (59%). A second check judged r²SCAN+rVV10's mean errors by pass marks that we fixed beforehand. Its measurements are mostly of small molecules, and its desorptions mostly of weakly bound ones, near 200 K. The 55 free-energy barriers to desorption from metals were 22% off, mostly too high, which passes, but is no better than guessing one value for all (rev-vdW-DF2 was 30% off, mostly too low, and misses). Without Au and Ag r²SCAN+rVV10's error is 32%, which would miss. The 31 on bare oxides and graphite were 18% off, which passes (rev-vdW-DF2 was 29% off, and misses). The 20 prefactors of desorption were 1.5 decades off, mostly too high, which only just passes, but is no better than guessing one value for all. The 16 free-energy barriers to a first reaction on metals were 26% off, mostly too low, which misses (rev-vdW-DF2 was 26% off, mostly too low, and misses). The 14 free-energy barriers to a layer's decomposition on metals were 51% off, mostly too high, which misses, and is no better than guessing one value for all (rev-vdW-DF2 was 50% off, and misses). The worst was four times too high, in a perfect layer that left its fragments no free site, and 3 more layers gave no value. The 10 chances that a precursor reacts at a collision were 4.2 decades off, too high in 8, which misses, and is no better than guessing one value for all (rev-vdW-DF2 was 4.0 decades off, too high in 8, and misses). About half of those references are our estimates from the dose that saturates a face, whereas the calculation is for its best site. The 12 chances that H₂ or CH₄ reacts at a collision with a metal were 1.6 decades off, too high in 12, which passes (rev-vdW-DF2 was 1.0 decades off, too high in 10, and passes). The 43 full layers' densities were 27% off, which misses. On metals the outcome was right for 42 of 43 molecules that react on heating, and 18 of 27 that leave whole, which misses. Another 5 of its slowest cases hadn't ended. No rate was checked for a precursor of Mo, Ru or Hf, on a native oxide, or for any precursor on a layer. These are calculated steps on ideal slabs, and no forecast of whether or where a film grows, even where the methods agree. A rule that we built on such steps called 22 of 50 published cases of selective deposition rightly (44%), where always saying “no selectivity” gets 25."], "members": [{"member": "BuSH [butanethiol]", "note": "Si–H* + BuSH → Si–SBu* + H₂.", "r²SCAN+rVV10": 1.81, "rev-vdW-DF2": 1.74, "optB88-vdW": 1.75, "HSE06-D3(BJ)": 1.66, "ωB97M-V": 2.02}, {"member": "SiMe₃(NMe₂) [(dimethylamino)trimethylsilane]", "note": "Si–H* + SiMe₃(NMe₂) → Si–SiMe₃* + HNMe₂.", "r²SCAN+rVV10": 2.33, "rev-vdW-DF2": 2.2, "optB88-vdW": 2.1, "HSE06-D3(BJ)": 2.16, "ωB97M-V": 2.36}, {"member": "aniline", "note": "Si–H* + aniline → Si–NHPh* + H₂.", "r²SCAN+rVV10": 1.59, "rev-vdW-DF2": 1.59, "optB88-vdW": 1.57, "HSE06-D3(BJ)": 1.38, "ωB97M-V": 1.62}], "agreement": {"margin": 0.03, "all methods": {"on_each_member's_sign": {"agree": 3, "disagree": 0}, "on_each_pair's_order": {"agree": 3, "disagree": 0}}, "rev-vdW-DF2 against r²SCAN+rVV10": {"on_each_member's_sign": {"agree": 3, "disagree": 0}, "on_each_pair's_order": {"agree": 3, "disagree": 0}, "mean_difference": -0.0667, "mean_absolute_difference_as_percent_of_the_mean_size": 3.5, "mean_absolute_difference_in_changes_between_members_as_percent_of_their_mean_size": 17.6}, "optB88-vdW against r²SCAN+rVV10": {"on_each_member's_sign": {"agree": 3, "disagree": 0}, "on_each_pair's_order": {"agree": 3, "disagree": 0}, "mean_difference": -0.103, "mean_absolute_difference_as_percent_of_the_mean_size": 5.4, "mean_absolute_difference_in_changes_between_members_as_percent_of_their_mean_size": 28.4}, "HSE06-D3(BJ) against r²SCAN+rVV10": {"on_each_member's_sign": {"agree": 3, "disagree": 0}, "on_each_pair's_order": {"agree": 3, "disagree": 0}, "mean_difference": -0.177, "mean_absolute_difference_as_percent_of_the_mean_size": 9.2, "mean_absolute_difference_in_changes_between_members_as_percent_of_their_mean_size": 8.1}, "ωB97M-V against r²SCAN+rVV10": {"on_each_member's_sign": {"agree": 3, "disagree": 0}, "on_each_pair's_order": {"agree": 3, "disagree": 0}, "mean_difference": 0.09, "mean_absolute_difference_as_percent_of_the_mean_size": 4.7, "mean_absolute_difference_in_changes_between_members_as_percent_of_their_mean_size": 24.3}}}, {"quantity": "the fastest reaction's barrier from the bound molecule, in eV", "methods_and_checks": ["Plane-wave PAW DFT on slabs in the DFT code. Learned potentials proposed the structures, r²SCAN+rVV10 converged them, and any other method is a single point on those. Energies have no zero-point terms. The fastest of the searched reactions is taken for each member, by transition-state theory at 250 °C and 10 Pa, so its sort can change along the series. No rate can exceed the gas's collisions with a site. A star marks what is bound to the surface, and an amorphous face is one small patch, whose sites may not be typical. A product can fall back until its by-product leaves, or until a further step uses it up, which is assumed to take a second. An H atom that splits off an arriving molecule on a metal is assumed not to return. This method's transition states missed our check against measurements: r²SCAN+rVV10 put 18 of 19, mostly of small molecules on silicon and metals, lower against the gas than experiments do, and was off by 0.38 eV on average (76% of their mean size, or 3.7 decades in a rate at 250 °C), and rev-vdW-DF2 by 0.30 eV (59%). A second check judged r²SCAN+rVV10's mean errors by pass marks that we fixed beforehand. Its measurements are mostly of small molecules, and its desorptions mostly of weakly bound ones, near 200 K. The 55 free-energy barriers to desorption from metals were 22% off, mostly too high, which passes, but is no better than guessing one value for all (rev-vdW-DF2 was 30% off, mostly too low, and misses). Without Au and Ag r²SCAN+rVV10's error is 32%, which would miss. The 31 on bare oxides and graphite were 18% off, which passes (rev-vdW-DF2 was 29% off, and misses). The 20 prefactors of desorption were 1.5 decades off, mostly too high, which only just passes, but is no better than guessing one value for all. The 16 free-energy barriers to a first reaction on metals were 26% off, mostly too low, which misses (rev-vdW-DF2 was 26% off, mostly too low, and misses). The 14 free-energy barriers to a layer's decomposition on metals were 51% off, mostly too high, which misses, and is no better than guessing one value for all (rev-vdW-DF2 was 50% off, and misses). The worst was four times too high, in a perfect layer that left its fragments no free site, and 3 more layers gave no value. The 10 chances that a precursor reacts at a collision were 4.2 decades off, too high in 8, which misses, and is no better than guessing one value for all (rev-vdW-DF2 was 4.0 decades off, too high in 8, and misses). About half of those references are our estimates from the dose that saturates a face, whereas the calculation is for its best site. The 12 chances that H₂ or CH₄ reacts at a collision with a metal were 1.6 decades off, too high in 12, which passes (rev-vdW-DF2 was 1.0 decades off, too high in 10, and passes). The 43 full layers' densities were 27% off, which misses. On metals the outcome was right for 42 of 43 molecules that react on heating, and 18 of 27 that leave whole, which misses. Another 5 of its slowest cases hadn't ended. No rate was checked for a precursor of Mo, Ru or Hf, on a native oxide, or for any precursor on a layer. These are calculated steps on ideal slabs, and no forecast of whether or where a film grows, even where the methods agree. A rule that we built on such steps called 22 of 50 published cases of selective deposition rightly (44%), where always saying “no selectivity” gets 25."], "members": [{"member": "BuSH [butanethiol]", "note": "Si–H* + BuSH → Si–SBu* + H₂.", "r²SCAN+rVV10": 2.18, "rev-vdW-DF2": 2.12, "optB88-vdW": 2.26, "HSE06-D3(BJ)": 2.16, "ωB97M-V": 2.48}, {"member": "SiMe₃(NMe₂) [(dimethylamino)trimethylsilane]", "note": "Si–H* + SiMe₃(NMe₂) → Si–SiMe₃* + HNMe₂.", "r²SCAN+rVV10": 2.74, "rev-vdW-DF2": 2.62, "optB88-vdW": 2.68, "HSE06-D3(BJ)": 2.71, "ωB97M-V": 2.89}, {"member": "aniline", "note": "Si–H* + aniline → Si–NHPh* + H₂.", "r²SCAN+rVV10": 2.05, "rev-vdW-DF2": 2.02, "optB88-vdW": 2.15, "HSE06-D3(BJ)": 1.96, "ωB97M-V": 2.19}], "agreement": {"margin": 0.03, "all methods": {"on_each_member's_sign": {"agree": 3, "disagree": 0}, "on_each_pair's_order": {"agree": 3, "disagree": 0}}, "rev-vdW-DF2 against r²SCAN+rVV10": {"on_each_member's_sign": {"agree": 3, "disagree": 0}, "on_each_pair's_order": {"agree": 3, "disagree": 0}, "mean_difference": -0.07, "mean_absolute_difference_as_percent_of_the_mean_size": 3.0, "mean_absolute_difference_in_changes_between_members_as_percent_of_their_mean_size": 13.0}, "optB88-vdW against r²SCAN+rVV10": {"on_each_member's_sign": {"agree": 3, "disagree": 0}, "on_each_pair's_order": {"agree": 3, "disagree": 0}, "mean_difference": 0.04, "mean_absolute_difference_as_percent_of_the_mean_size": 3.4, "mean_absolute_difference_in_changes_between_members_as_percent_of_their_mean_size": 23.2}, "HSE06-D3(BJ) against r²SCAN+rVV10": {"on_each_member's_sign": {"agree": 3, "disagree": 0}, "on_each_pair's_order": {"agree": 3, "disagree": 0}, "mean_difference": -0.0467, "mean_absolute_difference_as_percent_of_the_mean_size": 2.0, "mean_absolute_difference_in_changes_between_members_as_percent_of_their_mean_size": 10.1}, "ωB97M-V against r²SCAN+rVV10": {"on_each_member's_sign": {"agree": 3, "disagree": 0}, "on_each_pair's_order": {"agree": 3, "disagree": 0}, "mean_difference": 0.197, "mean_absolute_difference_as_percent_of_the_mean_size": 8.5, "mean_absolute_difference_in_changes_between_members_as_percent_of_their_mean_size": 23.2}}}, {"quantity": "the fastest reaction's effective free-energy barrier G at 250 °C and 10 Pa, in eV, such that its rate for a site is (kT/h) exp(−G/kT)", "methods_and_checks": ["Plane-wave PAW DFT on slabs in the DFT code. Learned potentials proposed the structures, r²SCAN+rVV10 converged them, and any other method is a single point on those. Energies have no zero-point terms. The fastest of the searched reactions is taken for each member, by transition-state theory at 250 °C and 10 Pa, so its sort can change along the series. No rate can exceed the gas's collisions with a site. A star marks what is bound to the surface, and an amorphous face is one small patch, whose sites may not be typical. A product can fall back until its by-product leaves, or until a further step uses it up, which is assumed to take a second. An H atom that splits off an arriving molecule on a metal is assumed not to return. This method's transition states missed our check against measurements: r²SCAN+rVV10 put 18 of 19, mostly of small molecules on silicon and metals, lower against the gas than experiments do, and was off by 0.38 eV on average (76% of their mean size, or 3.7 decades in a rate at 250 °C), and rev-vdW-DF2 by 0.30 eV (59%). A second check judged r²SCAN+rVV10's mean errors by pass marks that we fixed beforehand. Its measurements are mostly of small molecules, and its desorptions mostly of weakly bound ones, near 200 K. The 55 free-energy barriers to desorption from metals were 22% off, mostly too high, which passes, but is no better than guessing one value for all (rev-vdW-DF2 was 30% off, mostly too low, and misses). Without Au and Ag r²SCAN+rVV10's error is 32%, which would miss. The 31 on bare oxides and graphite were 18% off, which passes (rev-vdW-DF2 was 29% off, and misses). The 20 prefactors of desorption were 1.5 decades off, mostly too high, which only just passes, but is no better than guessing one value for all. The 16 free-energy barriers to a first reaction on metals were 26% off, mostly too low, which misses (rev-vdW-DF2 was 26% off, mostly too low, and misses). The 14 free-energy barriers to a layer's decomposition on metals were 51% off, mostly too high, which misses, and is no better than guessing one value for all (rev-vdW-DF2 was 50% off, and misses). The worst was four times too high, in a perfect layer that left its fragments no free site, and 3 more layers gave no value. The 10 chances that a precursor reacts at a collision were 4.2 decades off, too high in 8, which misses, and is no better than guessing one value for all (rev-vdW-DF2 was 4.0 decades off, too high in 8, and misses). About half of those references are our estimates from the dose that saturates a face, whereas the calculation is for its best site. The 12 chances that H₂ or CH₄ reacts at a collision with a metal were 1.6 decades off, too high in 12, which passes (rev-vdW-DF2 was 1.0 decades off, too high in 10, and passes). The 43 full layers' densities were 27% off, which misses. On metals the outcome was right for 42 of 43 molecules that react on heating, and 18 of 27 that leave whole, which misses. Another 5 of its slowest cases hadn't ended. No rate was checked for a precursor of Mo, Ru or Hf, on a native oxide, or for any precursor on a layer. These are calculated steps on ideal slabs, and no forecast of whether or where a film grows, even where the methods agree. A rule that we built on such steps called 22 of 50 published cases of selective deposition rightly (44%), where always saying “no selectivity” gets 25."], "members": [{"member": "BuSH [butanethiol]", "note": "Si–H* + BuSH → Si–SBu* + H₂. In r²SCAN+rVV10 that rate is 10^-18.0 s⁻¹.", "r²SCAN+rVV10": 3.23, "rev-vdW-DF2": 3.16, "optB88-vdW": 3.16, "HSE06-D3(BJ)": 3.08, "ωB97M-V": 3.43}, {"member": "SiMe₃(NMe₂) [(dimethylamino)trimethylsilane]", "note": "Si–H* + SiMe₃(NMe₂) → Si–SiMe₃* + HNMe₂. In r²SCAN+rVV10 that rate is 10^-27.2 s⁻¹.", "r²SCAN+rVV10": 4.18, "rev-vdW-DF2": 4.05, "optB88-vdW": 3.95, "HSE06-D3(BJ)": 4.01, "ωB97M-V": 4.21}, {"member": "aniline", "note": "Si–H* + aniline → Si–NHPh* + H₂. In r²SCAN+rVV10 that rate is 10^-16.1 s⁻¹.", "r²SCAN+rVV10": 3.02, "rev-vdW-DF2": 3.02, "optB88-vdW": 3.0, "HSE06-D3(BJ)": 2.81, "ωB97M-V": 3.05}], "agreement": {"margin": 0.05, "all methods": {"on_each_member's_sign": {"agree": 3, "disagree": 0}, "on_each_pair's_order": {"agree": 3, "disagree": 0}}, "rev-vdW-DF2 against r²SCAN+rVV10": {"on_each_member's_sign": {"agree": 3, "disagree": 0}, "on_each_pair's_order": {"agree": 3, "disagree": 0}, "mean_difference": -0.0667, "mean_absolute_difference_as_percent_of_the_mean_size": 1.9, "mean_absolute_difference_in_changes_between_members_as_percent_of_their_mean_size": 11.2}, "optB88-vdW against r²SCAN+rVV10": {"on_each_member's_sign": {"agree": 3, "disagree": 0}, "on_each_pair's_order": {"agree": 3, "disagree": 0}, "mean_difference": -0.107, "mean_absolute_difference_as_percent_of_the_mean_size": 3.1, "mean_absolute_difference_in_changes_between_members_as_percent_of_their_mean_size": 18.1}, "HSE06-D3(BJ) against r²SCAN+rVV10": {"on_each_member's_sign": {"agree": 3, "disagree": 0}, "on_each_pair's_order": {"agree": 3, "disagree": 0}, "mean_difference": -0.177, "mean_absolute_difference_as_percent_of_the_mean_size": 5.1, "mean_absolute_difference_in_changes_between_members_as_percent_of_their_mean_size": 5.2}, "ωB97M-V against r²SCAN+rVV10": {"on_each_member's_sign": {"agree": 3, "disagree": 0}, "on_each_pair's_order": {"agree": 3, "disagree": 0}, "mean_difference": 0.0867, "mean_absolute_difference_as_percent_of_the_mean_size": 2.5, "mean_absolute_difference_in_changes_between_members_as_percent_of_their_mean_size": 14.7}}}]}